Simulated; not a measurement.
{"formula": "Ba4LaBi3O12", "space_group": "Im-3m", "property": "electric field gradients and quadrupole couplings", "method": {"name": "r²SCAN", "program": "dft", "known_error": "In our tests on 74 crystals, 83 quadrupole couplings of various elements lay typically 10% from the measured ones, and within 25% four times in five, though small ones can be far off."}, "notes": ["The gradients are for atoms at rest. Vzz is the tensor's principal value of largest size. A coupling is the size of eQVzz/h, for the isotope's tabulated quadrupole moment Q (Stone, IAEA, INDC(NDS)-0833, 2021, and for Bi arXiv:2503.19488). A site's number counts its element's sites in the structure's order. The gradients are calculated with harder PAW data than usual, which can change the gradients at elements other than Bi by about a tenth.", "Spin–orbit coupling is left out, which can move the gradients at and beside Bi. In our tests it moved some heavy elements' by next to nothing, and Bi's in Bi₂Se₃ by over half."], "caution": "Some of these results are doubtful; see the notes after them.", "values": {"sites": {"Ba": {"Vzz_1e21_V_per_m2": 2.28, "asymmetry": 0.0, "isotope": "137Ba", "quadrupole_coupling_size_MHz": 13.0, "highest_NQR_line_MHz": 6.51}, "La": {"Vzz_1e21_V_per_m2": 0.0}, "Bi": {"Vzz_1e21_V_per_m2": -30.6, "asymmetry": 0.0, "Vzz_axis": "along ⟨100⟩ (towards a neighbouring O)", "isotope": "209Bi", "quadrupole_coupling_size_MHz": 312, "highest_NQR_line_MHz": 52.0}, "O1": {"Vzz_1e21_V_per_m2": 11.5, "asymmetry": 0.0, "isotope": "17O", "quadrupole_coupling_size_MHz": 7.14, "highest_NQR_line_MHz": 2.14}, "O2": {"Vzz_1e21_V_per_m2": 5.93, "asymmetry": 0.0, "isotope": "17O", "quadrupole_coupling_size_MHz": 3.67, "highest_NQR_line_MHz": 1.1}}}, "structure": {"cell": {"a": 8.804}, "sites": [["Ba", "8c", 0.25, 0.25, 0.25], ["La", "2a", 0, 0, 0], ["Bi", "6b", 0, 0.5, 0.5], ["O", "12d", 0.25, 0, 0.5], ["O", "12e", 0.2606, 0, 0]], "relaxed_in": "r²SCAN", "starting_structure": "a calculated one from the Alexandria database"}, "ground_state": {"method": "r²SCAN", "program": "dft", "energy_above_hull_meV_per_atom": 68, "magnetic_order": "none"}, "notes_on_the_results": {"notes": ["Among the atoms of Bi, Vzz lies along 3 different directions.", "By Löwdin's projections, Bi's p orbital along the axis of Vzz holds 0.57 electrons, and the two across it 0.56 each on average. These counts move charge from anions to cations, so they compare only between sites with like neighbours, and to about 0.03 electron. In our tests an imbalance of under 0.2 electron followed the gradient poorly.", "At Ba, O1 and O2, a coarser mesh of k-points may change the gradient by up to a quarter, or by 0.04 × 10²¹ V/m² where it is small.", "The remaining notes are on the crystal's structure and ground state.", "The ground state's Fermi level lies about 1.1 eV above a gap of about 0.8 eV, with 2 electrons between them for every 20 atoms.", "By the formula's charges, its Bi has a partly filled s shell, so in the real crystal those ions may split into two valences and open a gap. In our tests BaBiO₃, SrBiO₃ and BiO₂ were metals with one Bi site, but had gaps in lower forms with two."]}, "run_times": {"this_property": ["r²SCAN single point with electric field gradients (20 atoms, 500 k-points, 800 eV cutoff): 37 s on 16 vCPUs (Intel Xeon).", "r²SCAN single point with electric field gradients (20 atoms, 7×7×7 k-mesh, 800 eV cutoff): 72 s on 4 vCPUs (Intel Xeon).", "r²SCAN single point (20 atoms, 7×7×7 k-mesh): 38 s on 4 vCPUs (Intel Xeon).", "Together these used 17 vCPU-minutes."]}}